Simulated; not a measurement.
{"formula": "SrPbCdO2Cl2", "space_group": "Cm", "property": "relaxed structure and formation energy", "method": {"name": "r²SCAN", "program": "dft", "known_error": "On oxides and halides in our tests, it missed measured formation enthalpies by 0.07 eV per atom and volumes by 1% on average. Its competing phases and elements may have used any of our builds. Put on one zero, their energies agreed within 0.13 meV per atom in nine of ten, but about one magnetic run in fifty ended in another state."}, "notes": ["A learned potential took the relaxation's first steps, and DFT finished it. No distortion of lower symmetry was looked for, except any that an order of spins or orbitals brings, so the crystal may be unstable against one.", "The values with spin–orbit coupling rest on a further run, with no atom moved. All the others leave it out. In our tests on four compounds of Pb, formation energies lay 0.12 eV per atom below measured enthalpies on average without the coupling, and 0.03 below with it.", "The hull is built from a list of measured and predicted phases of these elements, in the same method. Most of those were relaxed by a learned potential and then loosely by DFT, which in a few left the potential's cell as it was.", "Without spin–orbit coupling, which lowers free atoms of Tl, Pb, Bi and Po, the cohesive energy is too high.", "A label such as O1 counts that element's sites, in the structure's order.", "Our list of phases has no other structure of this formula, so none was compared.", "The gap in r²SCAN is typically 20 to 30% too narrow, by our tests.", "With spin–orbit coupling a gap in r²SCAN is usually too narrow, so it needn't be nearer the real one than the gap without."], "values": {"formation_energy_eV_per_atom": -1.931, "energy_above_hull_meV_per_atom": 15, "cohesive_energy_eV_per_atom": 3.93, "band_gap_eV": 3.34, "gap_is_direct": true, "least_direct_gap_eV": 3.34, "density_g_per_cm3": 5.59, "volume_Å3_per_atom": 21.64, "magnetic_order": "none", "formation_energy_with_spin_orbit_eV_per_atom": -1.894, "band_gap_with_spin_orbit_eV": 3.13, "least_direct_gap_with_spin_orbit_eV": 3.17, "dimensions_of_bonding": 3, "is_polar": true, "nearest_neighbours_Å": {"Cd–O": 2.07, "Pb–O": 2.27, "Sr–O": 2.43, "Cd–Cl": 2.81}, "neighbours": {"Sr": "3 O (2 at 2.43 and 1 at 2.49 Å) and 5 Cl (2 at 3.13, 2 at 3.32 and 1 at 3.45 Å)", "Pb": "3 O (1 at 2.27 and 2 at 2.33 Å) and 1 Cl at 3.37 Å [PbO₃Cl, all to one side, with angles of 76, 81, 113 and 137°; 4 more Cl at 3.55 to 3.59 Å]", "Cd": "2 O at 2.07 and 2.08 Å (179° apart) and 4 Cl (2 at 2.81 and 2 at 2.99 Å) [CdO₂Cl₄ octahedron, uneven bonds, angles 81 to 96°]", "O1": "1 Cd at 2.07 Å, 1 Pb at 2.27 Å and 2 Sr at 2.43 Å", "O2": "1 Cd at 2.08 Å, 2 Pb at 2.33 Å and 1 Sr at 2.49 Å", "Cl1": "2 Cd at 2.99 Å, 2 Sr at 3.13 Å and 1 Pb at 3.37 Å", "Cl2": "2 Cd at 2.81 Å (87° apart) and 3 Sr (2 at 3.32 and 1 at 3.45 Å)"}, "shortest_distances_of_other_pairs_Å": {"Pb–Cd": 3.54, "Sr–Pb": 3.69, "Sr–Cd": 3.71, "Sr–Sr": 3.89, "Pb–Pb": 3.89, "Cd–Cd": 3.89}, "lowest_mixture_of_other_formulas": [{"formula": "Sr4OCl6", "space_group": "P6_3mc", "share_of_atoms": 0.393, "formation_energy_eV_per_atom": -2.928, "structure_is_from": "the Materials Project"}, {"formula": "Pb2CdO2Cl2", "space_group": "C2/m", "share_of_atoms": 0.25, "formation_energy_eV_per_atom": -1.394, "structure_is_from": "the Materials Project"}, {"formula": "CdO", "space_group": "Fm-3m", "share_of_atoms": 0.214, "formation_energy_eV_per_atom": -1.257, "structure_is_from": "the Materials Project"}, {"formula": "PbO", "space_group": "P4/nmm", "share_of_atoms": 0.143, "formation_energy_eV_per_atom": -1.248, "structure_is_from": "the Materials Project"}], "energy_above_that_mixture_meV_per_atom": 15}, "structure": {"cell": {"a": 12.241, "b": 3.887, "c": 7.506, "beta": 121.97}, "sites": [["Sr", "2a", 0, 0, 0], ["Pb", "2a", 0.3763, 0, 0.5123], ["Cd", "2a", 0.1827, 0, 0.7338], ["O", "2a", 0.3721, 0, 0.8106], ["O", "2a", 0.9943, 0, 0.6638], ["Cl", "2a", 0.6007, 0, 0.3822], ["Cl", "2a", 0.7311, 0, 0.0383]], "relaxed_in": "r²SCAN", "before_relaxation": {"source": "a calculated one from the Open Quantum Materials Database", "space_group": "Cm", "cell": {"a": 12.347, "b": 3.926, "c": 7.462, "beta": 122.07}, "sites": [["Sr", "2a", 0, 0, 0], ["Pb", "2a", 0.3809, 0, 0.5068], ["Cd", "2a", 0.188, 0, 0.7374], ["O", "2a", 0.3765, 0, 0.8101], ["O", "2a", 0.9992, 0, 0.6659], ["Cl", "2a", 0.6081, 0, 0.3796], ["Cl", "2a", 0.7446, 0, 0.0481]]}}, "notes_on_the_results": {"notes": ["Through its 3 O and 5 Cl, Sr shares faces with 2 Sr and 1 Cd, edges with 2 Pb and 3 Cd, and corners with 4 Sr, 2 Pb and 4 Cd. Through its 3 O and 1 Cl, Pb shares edges with 2 Sr and 2 Cd, and corners with 2 Sr, 2 Pb (Pb–O–Pb 113°) and 1 Cd. Through its 2 O and 4 Cl, Cd shares a face with 1 Sr, edges with 3 Sr, 2 Pb and 2 Cd, and corners with 4 Sr and 1 Pb.", "The formation energy is relative to fcc Sr (ferromagnetic in r²SCAN, unlike the real metal; the moments lower that metal by about 8 meV per Sr atom), fcc Pb, hcp Cd, O₂ molecules and Cl₂ molecules.", "No moments survive from a start with parallel spins.", "The band gap is direct, at the zone-boundary point k = (1, 0, 0). Here k is in the reciprocal axes of the conventional cell."]}, "run_times": {"relaxation_and_ground_state": ["The learned potential PET-MAD, first guess at the structure, which DFT may not use (7 atoms): 15 s on 4 vCPUs (AMD EPYC).", "r²SCAN single point, 2 runs (7 atoms): 8 s (45 k-points) and 19 s (60 k-points, spin-polarised) on 4 vCPUs (Intel Xeon).", "r²SCAN relaxation (7 atoms, 60 k-points, 7 steps): 19 s on 4 vCPUs (Intel Xeon).", "r²SCAN relaxation (7 atoms, 240 k-points, 2 steps): 8 s on 16 vCPUs (AMD EPYC).", "r²SCAN single point with band energies, 2 runs (7 atoms, 60 k-points): 12 s (bands at 5 k-points) and 27 s (bands at 112 k-points) on 4 vCPUs (Intel Xeon).", "r²SCAN+SOC single point with band energies (7 atoms, 45 k-points, bands at 8 k-points): 41 s on 4 vCPUs (Intel Xeon).", "r²SCAN+SOC single point with band energies (7 atoms, 45 k-points, with a search for the band edges over many further k-points): 9 s on 16 vCPUs (AMD EPYC).", "Together these used 14 vCPU-minutes."]}}